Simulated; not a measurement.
{"formula": "Ca5FeSi6O18", "space_group": "P-1", "property": "refractive index and optical absorption", "method": {"name": "r²SCAN+U by independent particles, moved to HSE06's gap, without excitons, local fields, phonons or spin–orbit coupling", "program": "dft", "known_error": "We have no test on magnets, and in our tests on 54 other crystals with direct gaps over 1.2 eV, it missed the refractive index measured below the gap by 3% on average."}, "notes": ["In a magnet one shift for all transitions is crude, and those within an ion's own shell, which colour many such crystals, are missing.", "The onsets share the error of HSE06's gap. In our tests on 44 magnetic insulators of 3d metals, HSE06 missed the measured gap, mostly an edge of absorption, by 0.7 eV on average, and was usually too wide.", "The remaining notes are on the crystal's structure and ground state.", "In our tests on oxides, the gap in r²SCAN with a U missed measured ones by 0.5 eV on average, and was about as often too wide as too narrow.", "r²SCAN+U can choose the wrong magnetic order, or give one to a crystal that really has none."], "caution": "The crystal's structure or ground state is in some doubt; see the notes after the results.", "values": {"refractive_index_at_long_wavelengths": 1.66, "electronic_permittivity": 2.76, "refractive_index_at_589_nm": 1.68, "refractive_index_at_589_nm_by_polarisation": {"at 39° from b": 1.67, "at 5° from a": 1.68, "at 53° from c": 1.68}, "birefringence_at_long_wavelengths": 0.013, "birefringence_at_589_nm": 0.013, "abbe_number": 59, "onset_of_direct_absorption_at_1_per_μm_eV": 6.16, "onset_above_band_gap_eV": 2.13, "onset_of_direct_absorption_at_10_per_μm_eV": 7.22, "direct_absorption_at_589_nm_per_μm": 0, "efficiency_of_an_ideal_solar_cell_0.5_μm_thick_by_direct_absorption_percent": 0.0}, "structure": {"cell": {"a": 7.253, "b": 7.854, "c": 7.865, "alpha": 88.86, "beta": 62.75, "gamma": 76.49}, "sites": [["Ca", "1a", 0, 0, 0], ["Ca", "2i", 0.2051, 0.7012, 0.2544], ["Ca", "2i", 0.3087, 0.3003, 0.7491], ["Fe", "1d", 0.5, 0, 0], ["Si", "2i", 0.0335, 0.3104, 0.2268], ["Si", "2i", 0.2494, 0.1026, 0.4546], ["Si", "2i", 0.4109, 0.6936, 0.7633], ["O", "2i", 0.0221, 0.5146, 0.2114], ["O", "2i", 0.0619, 0.2365, 0.4134], ["O", "2i", 0.1319, 0.0997, 0.6846], ["O", "2i", 0.1934, 0.7268, 0.7391], ["O", "2i", 0.2143, 0.1808, 0.0368], ["O", "2i", 0.3423, 0.8112, 0.9589], ["O", "2i", 0.3622, 0.9275, 0.307], ["O", "2i", 0.4245, 0.2207, 0.4201], ["O", "2i", 0.4938, 0.5126, 0.2473]], "relaxed_in": "r²SCAN+U (U = 2.5 eV on Fe)", "starting_structure": "a calculated one from the Open Quantum Materials Database"}, "ground_state": {"method": "r²SCAN+U", "program": "dft", "energy_above_hull_meV_per_atom": 1, "magnetic_order": "ferromagnetic", "kind_of_order_is_decided_in_this_method": false}, "notes_on_the_results": {"notes": ["Every transition is moved up by 0.56 eV, which makes the least direct gap 4.06 eV, as in HSE06. The band gap in HSE06 is 4.03 eV, and without a phonon or the flip of a spin nothing is absorbed between the two.", "The transition across r²SCAN+U's least direct gap, at Γ, is forbidden or nearly so: its Kane energy 2|p|²/m is under 0.01 eV. The first transition at that point whose mean Kane energy is 1 eV or more lies 2.38 eV higher.", "Direct absorption that is under 1 per μm, but can still matter in a thick piece, begins at the least direct gap of 4.06 eV.", "Some polarisation reaches 1 per μm at 6.14 eV, and at 6.27 eV all of them do, a spread of 0.13 eV. The first polarisation lies at 49° from b and the last at 36° from a, 87° apart.", "The remaining notes are on the crystal's structure and ground state.", "The magnetic order is undecided, since the lowest states are too close to rank with confidence. The spins lie 7.3 Å or more apart and hardly couple, so they would be paramagnetic at all but the lowest temperatures."]}, "run_times": {"this_property": ["HSE06 single point with band energies (30 atoms, 18 k-points, bands at 1 k-point, spin-polarised): 84 s on 16 vCPUs (AMD EPYC).", "r²SCAN+U single point with independent-particle optics, 2 runs (30 atoms, 120 k-points, spin-polarised): 3.7 min (1 k-point for the optics, 80 empty bands) and 25 min (115 empty bands) on 16 vCPUs.", "Together these used 8.0 vCPU-hours."]}}